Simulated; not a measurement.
{"formula": "V11W2", "space_group": "R-3m", "property": "magnetic moments under pressure", "method": {"name": "r²SCAN, from cells of slightly less and more volume with the shape and atoms relaxed, at 0 K", "program": "dft", "known_error": "In our tests of r²SCAN on three strongly magnetic metals, the net moment's fall with pressure was within 12% of the measured one in two of them, but three times too small in YFe₂, and in 29 crystals whose d ln m/d ln V was 1 or more, another meta-GGA found no magnetic order in half, and typically differed by a factor of two in the rest."}, "notes": ["The values leave out spin–orbit coupling.", "The remaining notes are on the crystal's structure and ground state.", "r²SCAN can give a metal moments that are too large, or that the real one lacks, and can choose the wrong order."], "caution": "The crystal's structure or ground state is in some doubt; see the notes after the results.", "values": {"log_moment_slope_with_log_volume": 5.71, "hydrostatic_bulk_modulus_GPa": 180}, "structure": {"cell": {"a": 4.885, "c": 26.453}, "sites": [["V", "3a", 0, 0, 0], ["V", "6c", 0, 0, 0.1678], ["V", "6c", 0, 0, 0.457], ["V", "18h", 0.1653, 0.8347, 0.7435], ["W", "6c", 0, 0, 0.3518]], "relaxed_in": "r²SCAN", "starting_structure": "a calculated one from the Open Quantum Materials Database"}, "ground_state": {"method": "r²SCAN", "program": "dft", "energy_above_hull_meV_per_atom": 56, "magnetic_order": "ferrimagnetic", "kind_of_order_is_decided_in_this_method": false}, "notes_on_the_results": {"notes": ["With 2% less and more volume (steps of 0.02 in ln V), and the shape and atoms relaxed, in the same magnetic order, the pressure changes by +3.79 and −3.40 GPa, which is a bulk modulus of 180 GPa. Each 1% of volume changes a by 0.31% and c by 0.37%.", "The integral of the spin density's size, which is 0.53 μB per atom, changes by −10.75% when squeezed and by +12.07% when stretched, so d ln m/d ln V is 5.71. The net moment changes by −0.059 and +0.115 μB per formula unit.", "The remaining notes are on the crystal's structure and ground state.", "The magnetic order is undecided, since the lowest states are too close to rank with confidence."]}, "run_times": {"this_property": ["r²SCAN relaxation in a fixed cell, 5 runs (13 atoms, 500 k-points, spin-polarised): from 46 s (3 steps) to 89 s (4 steps) on 16 vCPUs (Intel Xeon), summing to 5.5 min."]}}